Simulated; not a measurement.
{"formula": "Ag3Cr(PO4)2", "space_group": "C2/m", "property": "Bader charges", "method": {"name": "r²SCAN+U (U = 1 eV on Cr), with Bader's analysis of the density", "program": "our DFT code", "known_error": "In our tests on over 100 crystals, our DFT code's and VASP's mean charges of an element differed by 0.01 e in the median, and by about 0.3 e at most, in perchlorates, where our DFT code's match a calculation with all the electrons."}, "notes": ["A Bader charge is not an oxidation state: in a salt it's usually smaller, and in an alloy it also counts how the atoms share the space.", "Our own script averages the atoms' charges, and gives any maximum of the density on a bond between two like atoms of a non-metal or metalloid to those atoms.", "The remaining notes are on the crystal's structure and ground state.", "In our tests on oxides, the gap in r²SCAN with a U missed measured ones by 0.5 eV on average, and was about as often too wide as too narrow.", "r²SCAN+U can choose the wrong magnetic order, or give one to a crystal that really has none."], "structure": {"cell": {"a": 8.503, "b": 5.314, "c": 7.382, "beta": 95.52}, "sites": [["Ag", "2a", 0, 0, 0], ["Ag", "4i", 0.3463, 0, 0.8354], ["Cr", "2c", 0, 0, 0.5], ["P", "4i", 0.3355, 0, 0.3034], ["O", "4i", 0.2239, 0, 0.4514], ["O", "4i", 0.2454, 0, 0.1117], ["O", "8j", 0.0549, 0.265, 0.6864]], "relaxed_in": "r²SCAN+U (U = 1 eV on Cr)", "starting_structure": "a guess, made by putting other elements into another crystal's structure, and relaxing or resizing it with learned potentials"}, "values": {"mean_charges_e": {"Ag": 0.7, "Cr": 2.0, "P": 3.87, "O": -1.48}, "mean_basin_volumes_Å3": {"Ag": 17.7, "Cr": 7.7, "P": 2.7, "O": 12.5}}, "ground_state": {"method": "r²SCAN+U", "program": "our DFT code", "energy_above_hull_meV_per_atom": 3, "magnetic_order": "antiferromagnetic"}, "run_times": {"this_property": ["Our DFT code, r²SCAN+U single point with Bader charges (28 atoms, 128 k-points, spin-polarised): 51 s on 16 vCPUs (AMD EPYC)."]}}